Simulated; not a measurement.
{"formula": "Y6InP2S3", "space_group": "C2/m", "property": "orbital make-up of the electronic states", "method": {"name": "r²SCAN, with Löwdin's projections of the states", "program": "our DFT code", "known_error": "In our tests on 61 crystals, our DFT code and VASP agreed within 0.05 eV on a centre and 1 point on a share nine times in ten, but another choice of orbitals often changes a share by 10 to 60% of itself, and typically moves a centre by 0.1 eV, or by 0.3 for an early metal's d and 0.7 for a metal's p."}, "notes": ["Our DFT code projects the states on free atoms' orbitals, made orthogonal by Löwdin's method, and our own script averages over energy, so counts and shares are approximate.", "A shell's centre is the mean energy of the middle 80% of its filled states, over all its element's atoms, and its marks are the means around their 10% and 90% points. Its count includes its share of the bonds, so a formally empty shell has one too.", "Energies are from the Fermi level, and states are counted down to −17 eV. A shell may have gaps between its marks, so its centre is a mean and needn't be a level. Weight in a distant band can pull a mark far out, and the centre too.", "Densities of states are of both spins, and are converged to about 5%, except beside narrow peaks and in dips. Those at the Fermi level are averaged over about 0.1 eV, so beside a steep edge they take in its tail.", "The rest of the states lies in shells that aren't named, such as most elements' outer s, or in no orbital, as between the atoms. Most metals' empty p shells aren't projected on, so their neighbours' counts and shares take in part of that weight.", "The d shell of Y is wide enough to take in part of the neighbours' states, so its weight in the filled states and at the Fermi level can be too high.", "These states are calculated without spin–orbit coupling, which would split In 5p."], "values": {"filled_shells": {"Y 4d": {"electrons_per_atom": 2.0, "centre_eV": null, "lower_mark_eV": null, "upper_mark_eV": -0.6}, "In 5s": {"electrons_per_atom": 1.2, "centre_eV": -5.59, "lower_mark_eV": -6.6, "upper_mark_eV": -4.4}, "In 5p": {"electrons_per_atom": 2.4, "centre_eV": -1.24, "lower_mark_eV": -4.3, "upper_mark_eV": -0.4}, "P 3p": {"electrons_per_atom": 4.0, "centre_eV": -3.22, "lower_mark_eV": -4.3, "upper_mark_eV": -2.5}, "S 3p": {"electrons_per_atom": 4.7, "centre_eV": -5.0, "lower_mark_eV": -5.9, "upper_mark_eV": -3.9}}, "states_at_the_fermi_level_per_eV_per_atom": 0.29, "mean_states_per_eV_per_atom_in_ranges_from_the_fermi_level": {"−1.5 to 0 eV": 0.36, "−0.3 to 0 eV": 0.26, "0 to 0.3 eV": 0.3, "0 to 1.5 eV": 0.44}, "shares_at_the_fermi_level_percent": {"Y 4d": 72, "In 5p": 13, "S 3p": 5, "P 3p": 4, "the rest": 6}, "states_at_the_fermi_level_per_eV_per_atom_of_its_element": {"Y 4d": 0.41, "In 5s": 0.005, "In 5p": 0.44, "P 3p": 0.069, "S 3p": 0.063}}, "structure": {"cell": {"a": 17.638, "b": 3.969, "c": 8.177, "beta": 103.17}, "sites": [["Y", "4i", 0.1702, 0, 0.5778], ["Y", "4i", 0.1711, 0, 0.0936], ["Y", "4i", 0.4982, 0, 0.7318], ["In", "2a", 0, 0, 0], ["P", "4i", 0.332, 0, 0.6634], ["S", "2c", 0, 0, 0.5], ["S", "4i", 0.3318, 0, 0.1692]], "relaxed_in": "r²SCAN", "starting_structure": "a calculated one from the Alexandria database"}, "ground_state": {"method": "r²SCAN", "program": "our DFT code", "energy_above_hull_meV_per_atom": 81, "magnetic_order": "none"}, "notes_on_the_results": {"notes": ["Part of Y 4d lies far down, among the s bands, which pull its lower mark down to −9.4 eV, and can pull its centre too, which comes out at −3.35 eV, so neither is given as a value.", "Within 1.5 eV of the Fermi level the density of states, per eV and atom and averaged over about 0.1 eV, is highest (0.64) at the upper end of that range. Within 1.5 eV of the Fermi level it is lowest (0.13) at the lower end of that range."]}, "run_times": {"this_property": ["Our DFT code, r²SCAN single point with density of states (12 atoms, 405 k-points, 2,601-point k-mesh for the density of states): 73 s on 16 vCPUs (AMD EPYC)."]}}